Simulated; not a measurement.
{"formula": "TiSi2O6", "space_group": "Pbca", "property": "refractive index and optical absorption", "method": {"name": "r²SCAN by independent particles, moved to HSE06's gap, without excitons, local fields, phonons or spin–orbit coupling", "program": "dft", "known_error": "In our tests on 54 crystals with direct gaps over 1.2 eV, it missed the refractive index measured below the gap by 3% on average, while Abbe numbers were about a quarter too high, and absorption near the edge was often only half the measured."}, "notes": ["The onsets share the error of HSE06's gap. In our tests on 35 oxides of early transition metals to which it gave over 4 eV, HSE06's gap was always wider than the measured one, mostly an edge of absorption, by 1.0 eV on average.", "The remaining notes are on the crystal's structure and ground state.", "In a wide-gap oxide of Ti, V, Nb, Ta, Mo or W, the gap in r²SCAN is typically 0 to 15% below the measured edge of absorption, by our tests."], "values": {"refractive_index_at_long_wavelengths": 1.81, "electronic_permittivity": 3.26, "refractive_index_at_589_nm": 1.84, "refractive_index_at_589_nm_by_polarisation": {"along a": 1.8, "along b": 1.88, "along c": 1.84}, "birefringence_at_long_wavelengths": 0.076, "birefringence_at_589_nm": 0.086, "abbe_number": 33, "onset_of_direct_absorption_at_1_per_μm_eV": 5.26, "onset_above_band_gap_eV": 0.08, "onset_of_direct_absorption_at_10_per_μm_eV": 5.36, "direct_absorption_at_589_nm_per_μm": 0, "efficiency_of_an_ideal_solar_cell_0.5_μm_thick_by_direct_absorption_percent": 0.0}, "structure": {"cell": {"a": 5.283, "b": 18.02, "c": 8.744}, "sites": [["Ti", "8c", 0.1063, 0.126, 0.1407], ["Si", "8c", 0.0595, 0.7251, 0.6655], ["Si", "8c", 0.2096, 0.0239, 0.8336], ["O", "8c", 0.0218, 0.6944, 0.4927], ["O", "8c", 0.0763, 0.6837, 0.1779], ["O", "8c", 0.0437, 0.5544, 0.747], ["O", "8c", 0.177, 0.1955, 0.7351], ["O", "8c", 0.2045, 0.5671, 0.3184], ["O", "8c", 0.2167, 0.0552, 0.0075]], "relaxed_in": "r²SCAN", "starting_structure": "a calculated one from the Materials Project"}, "ground_state": {"method": "r²SCAN", "program": "dft", "energy_above_hull_meV_per_atom": 28, "magnetic_order": "none"}, "notes_on_the_results": {"notes": ["Every transition is moved up by 1.34 eV, which makes the least direct gap 5.23 eV, as in HSE06. The band gap in HSE06 is 5.18 eV, and without phonons nothing is absorbed between the two.", "The transition across r²SCAN's least direct gap, at Γ, is weak: its Kane energy 2|p|²/m is 0.04 eV, as a mean over polarisations (0.00 along a, 0.11 along b and 0.00 along c). Several states lie at each end, and the Kane energy is summed over those at one end. The first transition at that point whose mean Kane energy is 1 eV or more lies 0.46 eV higher.", "The polarisations' onsets lie close together: their spread, from where one reaches 1 per μm to where all do, is 0.07 eV.", "Up to 12 eV, the mean ε₂, smoothed by 0.1 eV, has peaks of 3.9 at 5.9 eV, 2.7 at 8.9 eV and 2.3 at 9.9 eV."]}, "run_times": {"this_property": ["HSE06 single point with band energies (72 atoms, 8 k-points, bands at 4 k-points): 44 s on 32 vCPUs (AMD EPYC).", "r²SCAN single point with independent-particle optics (72 atoms, 24 k-points, 12-point k-mesh for the optics, 454 bands, k·p interpolation between the k-points): 79 s on 16 vCPUs (AMD EPYC).", "r²SCAN single point with independent-particle optics (72 atoms, 24 k-points, 1 k-point for the optics, 154 empty bands): 39 s on 16 vCPUs (AMD EPYC).", "Together these used 55 vCPU-minutes."]}}